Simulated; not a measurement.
{"formula": "KGdBeS3", "space_group": "Cmcm", "property": "magnetic ground state among collinear orders", "method": {"name": "r²SCAN", "program": "dft", "known_error": "On compounds whose moments are Gd's in our tests, it told rightly whether a magnet has a net moment or is an antiferromagnet in 74 of 88, and gave a net moment to 14 of the 68 antiferromagnets. Its competing phases and elements may have used any of our builds. Put on one zero, their energies agreed within 0.13 meV per atom in nine of ten, but about one magnetic run in fifty ended in another state."}, "notes": ["The moments are spins alone, and a site's is that within a sphere whose radius is about 0.4 of its atom's shortest bond.", "The gap in r²SCAN is typically 20 to 30% too narrow, by our tests."], "caution": "Some of these results are doubtful; see the notes after them.", "values": {"magnetic_order": "antiferromagnetic", "kind_of_order_is_decided_in_this_method": true, "net_moment_μB_per_formula_unit": 0.0, "site_moments_μB": {"Gd": [6.95, -6.95]}, "list_of_orders": [{"order": "the ground state's order (spins opposed in all of the Gd–Gd pairs at 3.91 Å, all at 5.28 Å and half at 7.24 Å)", "energy_meV_per_magnetic_atom": -2.7}, {"order": "spins opposed in all of the Gd–Gd pairs at 3.91 Å, half at 5.28 Å and half at 7.24 Å", "energy_meV_per_magnetic_atom": -1.9}, {"order": "spins opposed in none of the Gd–Gd pairs at 3.91 Å, all at 5.28 Å and all at 7.24 Å", "energy_meV_per_magnetic_atom": -1.4}, {"order": "spins opposed in none of the Gd–Gd pairs at 3.91 Å, all at 5.28 Å and none at 7.24 Å", "energy_meV_per_magnetic_atom": -1.4}, {"order": "parallel spins", "energy_meV_per_magnetic_atom": 0}]}, "structure": {"cell": {"a": 3.91, "b": 13.952, "c": 10.56}, "sites": [["K", "4c", 0, 0.2588, 0.25], ["Gd", "4a", 0, 0, 0], ["Be", "4c", 0, 0.5417, 0.25], ["S", "4c", 0, 0.9464, 0.25], ["S", "8f", 0, 0.3785, 0.5843]], "relaxed_in": "r²SCAN", "starting_structure": "a calculated one from the Open Quantum Materials Database"}, "ground_state": {"method": "r²SCAN", "program": "dft", "energy_above_hull_meV_per_atom": 69}, "notes_on_the_results": {"notes": ["By their coarse meshes of k-points, the list's energies can be several meV off.", "Spins are opposed in all of the Gd–Gd pairs at 3.91 Å and in all at 5.28 Å. The spins form alternating (112) layers, 3.1 Å apart. The pairs that S bridges at over 140° are Gd–S–Gd at 5.28 Å (148°), all opposed.", "This is the lowest state found from nine collinear starts. The list's distances and energies, per Gd, are from rougher runs with fewer k-points, on the structure relaxed from parallel spins. With the full k-points, and relaxed only where that promised a gain, this state lies 2.5 meV per Gd below parallel spins. Relaxing this order promised next to no gain, so its structure is the one to which the parallel start relaxed. The list leaves out further states, from −1.3 up."]}}